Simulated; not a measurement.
{"material": "amorphous Hf₀.₉Mg₀.₁O₁.₉ on SiGe₃", "family": "amorphous insulators on silicon, germanium and other cubic channels", "design": {"channel": "SiGe3", "host": "Hf", "guest": "Mg", "share": 0.1, "nitrogen": 0}, "what": "one periodic stack of amorphous Hf₀.₉Mg₀.₁O₁.₉ and SiGe₃(001), with two interfaces", "formula": "Hf37Mg4Ge64O94Si24", "method": "A stack is periodic, with two abrupt interfaces on SiGe₃(001), and has no native oxide, interlayer, hydrogen or fixed charge. The insulator has just enough extra anions to take the electrons of the faces' cut bonds. The channel is an unstrained, ordered cell of eight atoms, and not a random alloy. The insulator was melted and quenched between the faces by the learned potential PET-MAD, with every mass set to 25 u, under restraints that keep the channel whole, its back bonds free of anions, the anions apart and the film unpolarised. Then r²SCAN relaxed it for up to about eight steps at one k-point, with the channel's inner planes held, and lined up the two sides by the potentials at their atoms. The insulator's edges are medians over 6 cells of the glass alone, which PET-MAD quenched and r²SCAN relaxed. They are from PBE0 with 1/ε∞ of exact exchange, in one snapshot of PET-MAD's zero-point and 300 K vibrations. The channel's edges are HSE06's at r²SCAN's lattice, with the valence edge raised as spin–orbit coupling raises r²SCAN's. The code is our DFT code, but for the channel's lattice and spin–orbit shift and the glass's ε∞, which are VASP's.", "check_against_measurements": {"summary": "This method failed its check, against internal photoemission from one group on 12 channels and photoemission from seven groups on silicon. Between channels, a change in the insulator's conduction edge over the channel's valence edge was 0.68 eV off (root mean square), where 0.5 was allowed and predicting no change gives 0.70. A change of insulator was 0.69 eV off for electrons, against 0.64, and 0.87 for holes, against 0.92. Without silica, both were about twice as far off as predicting no change. Against internal photoemission, the conduction edges of insulators other than silica lay 0.5 eV too low on silicon, on average, and 0.5 eV too high on germanium. Barriers for holes were 0.7 eV too high on average, and Al₂O₃'s and HfO₂'s on silicon 0.9 to 2.3 eV too high. Nine of the alloy channels weren't compared, SiGe among them. The channel's gap, which the barrier for electrons subtracts, is unchecked, as are the density, the permittivity and the bonds.", "properties": {}}, "caveats": ["The potential feels no long-range field, and it sets where the ions near the interface end up, and so the interface's dipole. Melting eight pairs again in r²SCAN moved their mean barriers by up to 0.7 eV, and the standard errors leave that out.", "A stack has a gap if r²SCAN gives it over 0.3 eV at its one k-point. The others are averaged in, and the mean is unsound if they are the majority.", "By our own rule, a cell is partly crystallised if its cations' strongest Bragg peak is over half a perfect crystal's. Glassy ones have 0.15 to 0.4 of it, and some lie between.", "The hybrid's gaps of these glasses can miss those of real films by about 2 eV either way. Silica's is 9.9 eV against a measured 8.9 (Afanas'ev and Stesmans, 2000)."], "this_stack": {"electron_barrier_ev": 1.681, "hole_barrier_ev": 3.495, "r2scan_gap_at_one_k_point_ev": 1.13}, "mean_of_all_stacks": {"electron_barrier_ev": 2.287, "hole_barrier_ev": 2.888, "percent_with_a_gap": 90.0}, "partly_crystallised": false, "strongest_bragg_peak_of_the_cations": 0.373, "mean_atom_of_the_channel_faces": {"bonds_to_insulator_anions": 2.125, "bonds_to_insulator_cations": 0.125, "bonds_along_the_face": 0.0, "share_with_under_four_bonds": 0.0}, "largest_force_left_ev_angstrom": 0.274, "quench_ps": 13.8, "structure_from_learned_potential": {"lattice_angstrom": [[11.229, 0.0, 0.0], [0.0, 11.229, 0.0], [0.0, 0.0, 30.111]], "sites_fractional": [["Ge", 0.9789, 0.9843, 0.4632], ["Ge", 0.276, 0.2832, 0.4633], ["Ge", 0.979, 0.5077, 0.4731], ["Ge", 0.2621, 0.8176, 0.4805], ["Ge", 0.4971, 0.9713, 0.4646], ["Ge", 0.775, 0.2728, 0.4697], ["Ge", 0.4857, 0.4965, 0.4608], ["Ge", 0.7588, 0.7635, 0.459], ["Ge", 0.3754, 0.1207, 0.4217], ["Ge", 0.3573, 0.6437, 0.4233], ["Ge", 0.8745, 0.1321, 0.419], ["Ge", 0.8701, 0.6179, 0.4165], ["Si", 0.1252, 0.3937, 0.4227], ["Si", 0.1286, 0.8791, 0.4204], ["Si", 0.6311, 0.3784, 0.4205], ["Si", 0.6293, 0.8788, 0.4136], ["Si", 0.249, 0.0008, 0.3741], ["Si", 0.2517, 0.5066, 0.3746], ["Si", 0.753, 0.0062, 0.3724], ["Si", 0.7461, 0.4964, 0.3719], ["Ge", 0.0073, 0.2581, 0.3754], ["Ge", 0.0043, 0.7491, 0.3746], ["Ge", 0.5053, 0.2488, 0.3753], ["Ge", 0.4975, 0.7474, 0.3737], ["Ge", 0.1264, 0.1236, 0.3263], ["Ge", 0.3736, 0.3764, 0.3263], ["Ge", 0.1264, 0.6236, 0.3263], ["Ge", 0.3736, 0.8764, 0.3263], ["Ge", 0.6264, 0.1236, 0.3263], ["Ge", 0.8736, 0.3764, 0.3263], ["Ge", 0.6264, 0.6236, 0.3263], ["Ge", 0.8736, 0.8764, 0.3263], ["Ge", 0.0014, 0.9986, 0.2787], ["Ge", 0.2486, 0.2514, 0.2787], ["Ge", 0.0014, 0.4986, 0.2787], ["Ge", 0.2486, 0.7514, 0.2787], ["Ge", 0.5014, 0.9986, 0.2787], ["Ge", 0.7486, 0.2514, 0.2787], ["Ge", 0.5014, 0.4986, 0.2787], ["Ge", 0.7486, 0.7514, 0.2787], ["Ge", 0.3736, 0.1236, 0.232], ["Ge", 0.3736, 0.6236, 0.232], ["Ge", 0.8736, 0.1236, 0.232], ["Ge", 0.8736, 0.6236, 0.232], ["Si", 0.1264, 0.3764, 0.232], ["Si", 0.1264, 0.8764, 0.232], ["Si", 0.6264, 0.3764, 0.232], ["Si", 0.6264, 0.8764, 0.232], ["Si", 0.2486, 0.9986, 0.1865], ["Si", 0.2486, 0.4986, 0.1865], ["Si", 0.7486, 0.9986, 0.1865], ["Si", 0.7486, 0.4986, 0.1865], ["Ge", 0.0014, 0.2514, 0.1865], ["Ge", 0.0014, 0.7514, 0.1865], ["Ge", 0.5014, 0.2514, 0.1865], ["Ge", 0.5014, 0.7514, 0.1865], ["Ge", 0.1264, 0.1236, 0.1398], ["Ge", 0.3736, 0.3764, 0.1398], ["Ge", 0.1264, 0.6236, 0.1398], ["Ge", 0.3736, 0.8764, 0.1398], ["Ge", 0.6264, 0.1236, 0.1398], ["Ge", 0.8736, 0.3764, 0.1398], ["Ge", 0.6264, 0.6236, 0.1398], ["Ge", 0.8736, 0.8764, 0.1398], ["Ge", 0.0097, 0.9929, 0.0928], ["Ge", 0.2475, 0.2486, 0.0913], ["Ge", 0.998, 0.5076, 0.0899], ["Ge", 0.2496, 0.7468, 0.09], ["Ge", 0.505, 0.9986, 0.0909], ["Ge", 0.746, 0.251, 0.0905], ["Ge", 0.5071, 0.4975, 0.0873], ["Ge", 0.756, 0.7454, 0.0909], ["Ge", 0.3687, 0.115, 0.0444], ["Ge", 0.3654, 0.6132, 0.0409], ["Ge", 0.8695, 0.1081, 0.051], ["Ge", 0.8578, 0.6101, 0.0375], ["Si", 0.1265, 0.3796, 0.0461], ["Si", 0.1343, 0.8776, 0.0424], ["Si", 0.6395, 0.3761, 0.0365], ["Si", 0.6368, 0.8767, 0.0454], ["Si", 0.2844, 0.967, 0.9945], ["Si", 0.2647, 0.4616, 0.9931], ["Si", 0.7804, 0.976, 0.9978], ["Si", 0.765, 0.4014, 0.9692], ["Ge", 0.9866, 0.247, 0.0103], ["Ge", 0.9861, 0.7692, 0.9988], ["Ge", 0.4794, 0.258, 0.0005], ["Ge", 0.4897, 0.764, 0.0043], ["O", 0.6751, 0.3489, 0.9315], ["Hf", 0.1792, 0.0934, 0.5477], ["O", 0.7386, 0.6047, 0.7037], ["O", 0.7842, 0.493, 0.5753], ["O", 0.4269, 0.835, 0.4879], ["O", 0.7246, 0.1819, 0.513], ["Hf", 0.8216, 0.53, 0.6437], ["Hf", 0.6826, 0.068, 0.5633], ["O", 0.2222, 0.2546, 0.8959], ["O", 0.9585, 0.1363, 0.8792], ["O", 0.7388, 0.8465, 0.8863], ["O", 0.5022, 0.2624, 0.694], ["O", 0.1185, 0.2486, 0.5839], ["O", 0.2141, 0.7161, 0.52], ["Hf", 0.3847, 0.7533, 0.8227], ["O", 0.875, 0.3104, 0.9753], ["Hf", 0.6414, 0.5969, 0.5611], ["O", 0.3353, 0.9297, 0.7007], ["O", 0.7052, 0.6181, 0.7907], ["O", 0.4586, 0.1026, 0.8609], ["O", 0.3862, 0.319, 0.5992], ["Hf", 0.8695, 0.5302, 0.8829], ["Hf", 0.0976, 0.6466, 0.5628], ["O", 0.2727, 0.2063, 0.7729], ["O", 0.2488, 0.0103, 0.9433], ["O", 0.5117, 0.3411, 0.8501], ["O", 0.732, 0.6781, 0.6172], ["O", 0.521, 0.1163, 0.7677], ["O", 0.1403, 0.4901, 0.7492], ["O", 0.5235, 0.5169, 0.6103], ["O", 0.0984, 0.0443, 0.6062], ["O", 0.2046, 0.4902, 0.9449], ["O", 0.7053, 0.6034, 0.873], ["O", 0.1685, 0.3955, 0.6472], ["Hf", 0.1205, 0.1115, 0.9132], ["O", 0.234, 0.3749, 0.8267], ["Hf", 0.8241, 0.7729, 0.8212], ["O", 0.9244, 0.6994, 0.8759], ["O", 0.2745, 0.6415, 0.6776], ["O", 0.0359, 0.9378, 0.8927], ["Hf", 0.0981, 0.2181, 0.6496], ["O", 0.9914, 0.9961, 0.7506], ["Hf", 0.4224, 0.9069, 0.5621], ["O", 0.8839, 0.8883, 0.9739], ["Mg", 0.3635, 0.1214, 0.7221], ["O", 0.0666, 0.2597, 0.7162], ["O", 0.0896, 0.4664, 0.5455], ["O", 0.7069, 0.3899, 0.6553], ["Hf", 0.6557, 0.7423, 0.7381], ["O", 0.9222, 0.351, 0.7755], ["O", 0.8688, 0.8733, 0.4819], ["O", 0.3828, 0.3883, 0.4804], ["O", 0.9454, 0.1231, 0.6685], ["O", 0.2572, 0.5679, 0.5903], ["Hf", 0.6274, 0.2416, 0.7428], ["O", 0.9338, 0.4928, 0.6992], ["O", 0.0818, 0.8892, 0.6629], ["Hf", 0.1002, 0.6424, 0.786], ["Hf", 0.5458, 0.9861, 0.8142], ["Hf", 0.2397, 0.9631, 0.644], ["O", 0.5552, 0.5263, 0.5114], ["O", 0.6581, 0.4049, 0.7679], ["Hf", 0.9206, 0.1626, 0.7372], ["O", 0.7591, 0.1917, 0.703], ["O", 0.2424, 0.2438, 0.5186], ["Hf", 0.9651, 0.8486, 0.7118], ["Hf", 0.5881, 0.2297, 0.896], ["O", 0.1421, 0.5968, 0.8546], ["Hf", 0.6118, 0.4907, 0.8292], ["Hf", 0.6575, 0.835, 0.6348], ["Mg", 0.8623, 0.7816, 0.5402], ["O", 0.8869, 0.378, 0.4944], ["O", 0.4912, 0.6252, 0.8507], ["Hf", 0.2321, 0.3857, 0.5796], ["O", 0.925, 0.3472, 0.6237], ["Hf", 0.5994, 0.7367, 0.8947], ["O", 0.0575, 0.698, 0.7227], ["Hf", 0.9425, 0.9479, 0.6121], ["Hf", 0.096, 0.7611, 0.8882], ["Hf", 0.162, 0.432, 0.8845], ["Mg", 0.3537, 0.9509, 0.8948], ["Hf", 0.1057, 0.5455, 0.6789], ["O", 0.3243, 0.0421, 0.5891], ["O", 0.8377, 0.7891, 0.7546], ["O", 0.7193, 0.7113, 0.5133], ["O", 0.2665, 0.8058, 0.8709], ["O", 0.2658, 0.7098, 0.7752], ["O", 0.737, 0.0443, 0.9528], ["O", 0.7715, 0.904, 0.5785], ["O", 0.2664, 0.9534, 0.5167], ["O", 0.6385, 0.2084, 0.6053], ["O", 0.645, 0.8797, 0.6981], ["O", 0.8457, 0.1062, 0.5921], ["Hf", 0.5329, 0.3379, 0.6331], ["O", 0.0229, 0.175, 0.8002], ["O", 0.3891, 0.8732, 0.9783], ["O", 0.5189, 0.742, 0.5785], ["O", 0.5445, 0.0091, 0.5198], ["O", 0.3165, 0.819, 0.6094], ["O", 0.0547, 0.8114, 0.8132], ["O", 0.3729, 0.3701, 0.9835], ["O", 0.8284, 0.5168, 0.9452], ["O", 0.0082, 0.5966, 0.6257], ["O", 0.0346, 0.0498, 0.512], ["O", 0.8491, 0.8685, 0.661], ["Hf", 0.8359, 0.9954, 0.8991], ["O", 0.7281, 0.1349, 0.8702], ["O", 0.0034, 0.8101, 0.5751], ["Hf", 0.8666, 0.2492, 0.8349], ["O", 0.5563, 0.7077, 0.955], ["Hf", 0.0406, 0.9945, 0.8212], ["O", 0.2408, 0.1314, 0.6722], ["O", 0.4048, 0.9118, 0.7919], ["O", 0.208, 0.0621, 0.8492], ["O", 0.4963, 0.1847, 0.9482], ["O", 0.4881, 0.7061, 0.761], ["Hf", 0.3185, 0.2071, 0.8377], ["Hf", 0.1235, 0.3245, 0.7732], ["Hf", 0.3645, 0.7596, 0.7167], ["O", 0.064, 0.163, 0.9698], ["O", 0.7774, 0.1725, 0.7842], ["O", 0.5597, 0.9666, 0.6034], ["O", 0.8696, 0.952, 0.8311], ["O", 0.7683, 0.4008, 0.8473], ["O", 0.9929, 0.393, 0.8731], ["O", 0.4931, 0.8653, 0.8692], ["Hf", 0.8033, 0.2305, 0.6389], ["O", 0.9257, 0.5933, 0.7999], ["O", 0.9691, 0.6302, 0.513], ["Mg", 0.9307, 0.3974, 0.5604], ["Hf", 0.3978, 0.6521, 0.6205], ["Hf", 0.8239, 0.5049, 0.7541], ["O", 0.4974, 0.7259, 0.6708], ["O", 0.0737, 0.7307, 0.9511], ["O", 0.6581, 0.8514, 0.8004]]}, "structure_after_r2scan": {"lattice_angstrom": [[11.229, 0.0, 0.0], [0.0, 11.229, 0.0], [0.0, 0.0, 30.111]], "sites_fractional": [["Ge", 0.9763, 0.986, 0.4631], ["Ge", 0.2729, 0.2843, 0.4629], ["Ge", 0.9729, 0.5069, 0.4705], ["Ge", 0.2615, 0.8138, 0.4794], ["Ge", 0.491, 0.9732, 0.4637], ["Ge", 0.7717, 0.277, 0.4669], ["Ge", 0.4819, 0.4944, 0.4604], ["Ge", 0.7544, 0.7651, 0.4576], ["Ge", 0.3706, 0.1216, 0.4216], ["Ge", 0.3562, 0.6434, 0.4239], ["Ge", 0.873, 0.1335, 0.4186], ["Ge", 0.866, 0.6206, 0.4153], ["Si", 0.1245, 0.3945, 0.4225], ["Si", 0.1271, 0.8824, 0.4212], ["Si", 0.6272, 0.3811, 0.4197], ["Si", 0.6248, 0.8812, 0.4137], ["Si", 0.2479, 0.0005, 0.3734], ["Si", 0.2519, 0.5072, 0.3742], ["Si", 0.7521, 0.0056, 0.372], ["Si", 0.7451, 0.4962, 0.3709], ["Ge", 0.0073, 0.2584, 0.3747], ["Ge", 0.0051, 0.7505, 0.3743], ["Ge", 0.5041, 0.2479, 0.3747], ["Ge", 0.496, 0.7465, 0.3733], ["Ge", 0.1264, 0.1236, 0.3263], ["Ge", 0.3736, 0.3764, 0.3263], ["Ge", 0.1264, 0.6236, 0.3263], ["Ge", 0.3736, 0.8764, 0.3263], ["Ge", 0.6264, 0.1236, 0.3263], ["Ge", 0.8736, 0.3764, 0.3263], ["Ge", 0.6264, 0.6236, 0.3263], ["Ge", 0.8736, 0.8764, 0.3263], ["Ge", 0.0014, 0.9986, 0.2787], ["Ge", 0.2486, 0.2514, 0.2787], ["Ge", 0.0014, 0.4986, 0.2787], ["Ge", 0.2486, 0.7514, 0.2787], ["Ge", 0.5014, 0.9986, 0.2787], ["Ge", 0.7486, 0.2514, 0.2787], ["Ge", 0.5014, 0.4986, 0.2787], ["Ge", 0.7486, 0.7514, 0.2787], ["Ge", 0.3736, 0.1236, 0.232], ["Ge", 0.3736, 0.6236, 0.232], ["Ge", 0.8736, 0.1236, 0.232], ["Ge", 0.8736, 0.6236, 0.232], ["Si", 0.1264, 0.3764, 0.232], ["Si", 0.1264, 0.8764, 0.232], ["Si", 0.6264, 0.3764, 0.232], ["Si", 0.6264, 0.8764, 0.232], ["Si", 0.2486, 0.9986, 0.1865], ["Si", 0.2486, 0.4986, 0.1865], ["Si", 0.7486, 0.9986, 0.1865], ["Si", 0.7486, 0.4986, 0.1865], ["Ge", 0.0014, 0.2514, 0.1865], ["Ge", 0.0014, 0.7514, 0.1865], ["Ge", 0.5014, 0.2514, 0.1865], ["Ge", 0.5014, 0.7514, 0.1865], ["Ge", 0.1264, 0.1236, 0.1398], ["Ge", 0.3736, 0.3764, 0.1398], ["Ge", 0.1264, 0.6236, 0.1398], ["Ge", 0.3736, 0.8764, 0.1398], ["Ge", 0.6264, 0.1236, 0.1398], ["Ge", 0.8736, 0.3764, 0.1398], ["Ge", 0.6264, 0.6236, 0.1398], ["Ge", 0.8736, 0.8764, 0.1398], ["Ge", 0.0051, 0.9946, 0.0936], ["Ge", 0.2453, 0.2505, 0.0927], ["Ge", 0.9965, 0.5073, 0.0914], ["Ge", 0.2484, 0.748, 0.0913], ["Ge", 0.4999, 0.0011, 0.0917], ["Ge", 0.742, 0.252, 0.092], ["Ge", 0.5028, 0.5004, 0.0874], ["Ge", 0.7527, 0.7476, 0.091], ["Ge", 0.3584, 0.1141, 0.0453], ["Ge", 0.3589, 0.6159, 0.04], ["Ge", 0.8608, 0.1075, 0.0519], ["Ge", 0.8486, 0.5994, 0.0406], ["Si", 0.123, 0.3786, 0.0475], ["Si", 0.1232, 0.8699, 0.0444], ["Si", 0.6306, 0.373, 0.0382], ["Si", 0.6278, 0.879, 0.0458], ["Si", 0.2602, 0.9707, 0.9976], ["Si", 0.2568, 0.4621, 0.9942], ["Si", 0.7773, 0.9684, 0.9997], ["Si", 0.7532, 0.3958, 0.9726], ["Ge", 0.9803, 0.2477, 0.0142], ["Ge", 0.9793, 0.7513, 0.0032], ["Ge", 0.4697, 0.2582, 0.0035], ["Ge", 0.4773, 0.7723, 0.0042], ["O", 0.6909, 0.3297, 0.9294], ["Hf", 0.1764, 0.0917, 0.5467], ["O", 0.7229, 0.6149, 0.7048], ["O", 0.7748, 0.4868, 0.576], ["O", 0.426, 0.8362, 0.4889], ["O", 0.7227, 0.1894, 0.5114], ["Hf", 0.814, 0.5301, 0.6433], ["Hf", 0.68, 0.0755, 0.5598], ["O", 0.1786, 0.2509, 0.8976], ["O", 0.9215, 0.1506, 0.8783], ["O", 0.7231, 0.8436, 0.8782], ["O", 0.5015, 0.2897, 0.6909], ["O", 0.1201, 0.2431, 0.5856], ["O", 0.2114, 0.7145, 0.5199], ["Hf", 0.3617, 0.7847, 0.8215], ["O", 0.8782, 0.3316, 0.9822], ["Hf", 0.6384, 0.5982, 0.5596], ["O", 0.3106, 0.9116, 0.7027], ["O", 0.6862, 0.643, 0.7928], ["O", 0.4296, 0.1327, 0.8609], ["O", 0.3831, 0.3188, 0.598], ["Hf", 0.8312, 0.533, 0.8902], ["Hf", 0.0959, 0.6424, 0.5618], ["O", 0.2532, 0.1942, 0.7746], ["O", 0.2167, 0.0093, 0.9467], ["O", 0.5071, 0.3701, 0.857], ["O", 0.7307, 0.6767, 0.6159], ["O", 0.5252, 0.1317, 0.7685], ["O", 0.1509, 0.4933, 0.7454], ["O", 0.522, 0.5206, 0.609], ["O", 0.0947, 0.0412, 0.6049], ["O", 0.1978, 0.4887, 0.9455], ["O", 0.6624, 0.5896, 0.8813], ["O", 0.1624, 0.3909, 0.6483], ["Hf", 0.0816, 0.1041, 0.9143], ["O", 0.2103, 0.3703, 0.8287], ["Hf", 0.8095, 0.7831, 0.814], ["O", 0.8945, 0.6902, 0.873], ["O", 0.2496, 0.6343, 0.6729], ["O", 0.995, 0.9383, 0.8912], ["Hf", 0.0891, 0.2161, 0.6502], ["O", 0.9902, 0.9877, 0.7473], ["Hf", 0.4195, 0.9113, 0.5616], ["O", 0.8748, 0.8677, 0.9865], ["Mg", 0.3311, 0.066, 0.7381], ["O", 0.0316, 0.2688, 0.7152], ["O", 0.0835, 0.4623, 0.5473], ["O", 0.7069, 0.3876, 0.6582], ["Hf", 0.6251, 0.7568, 0.7345], ["O", 0.9674, 0.4021, 0.7913], ["O", 0.8686, 0.8707, 0.4798], ["O", 0.3812, 0.3856, 0.4817], ["O", 0.9384, 0.1147, 0.667], ["O", 0.2563, 0.5653, 0.5892], ["Hf", 0.6178, 0.2569, 0.7384], ["O", 0.917, 0.4937, 0.7019], ["O", 0.0713, 0.8853, 0.66], ["Hf", 0.0817, 0.6291, 0.7854], ["Hf", 0.536, 0.0109, 0.8181], ["Hf", 0.2303, 0.9617, 0.6435], ["O", 0.5495, 0.5274, 0.5114], ["O", 0.6348, 0.4233, 0.7661], ["Hf", 0.9087, 0.1486, 0.7347], ["O", 0.7448, 0.1746, 0.7017], ["O", 0.2336, 0.2443, 0.5179], ["Hf", 0.9533, 0.8427, 0.708], ["Hf", 0.5668, 0.2376, 0.8954], ["O", 0.1165, 0.5954, 0.8537], ["Hf", 0.5879, 0.5065, 0.8281], ["Hf", 0.6651, 0.8413, 0.6266], ["Mg", 0.8661, 0.7772, 0.5365], ["O", 0.8826, 0.3801, 0.4932], ["O", 0.468, 0.6501, 0.8468], ["Hf", 0.2279, 0.3832, 0.5795], ["O", 0.9223, 0.3403, 0.6238], ["Hf", 0.5777, 0.7453, 0.8911], ["O", 0.0474, 0.697, 0.7212], ["Hf", 0.9398, 0.9472, 0.6085], ["Hf", 0.0643, 0.7609, 0.8867], ["Hf", 0.1383, 0.4343, 0.8865], ["Mg", 0.3346, 0.9212, 0.9104], ["Hf", 0.093, 0.5395, 0.6779], ["O", 0.3195, 0.0425, 0.5903], ["O", 0.8097, 0.8123, 0.7476], ["O", 0.7184, 0.71, 0.5123], ["O", 0.239, 0.808, 0.8733], ["O", 0.2377, 0.722, 0.7783], ["O", 0.7446, 0.0289, 0.952], ["O", 0.7732, 0.9054, 0.5728], ["O", 0.2632, 0.951, 0.5176], ["O", 0.6372, 0.2143, 0.6025], ["O", 0.6204, 0.8766, 0.6882], ["O", 0.84, 0.1062, 0.5912], ["Hf", 0.5315, 0.344, 0.6296], ["O", 0.0091, 0.1772, 0.7959], ["O", 0.3687, 0.8807, 0.9785], ["O", 0.5222, 0.7474, 0.5819], ["O", 0.5382, 0.017, 0.518], ["O", 0.3178, 0.8194, 0.6103], ["O", 0.0263, 0.81, 0.8137], ["O", 0.3682, 0.3742, 0.9859], ["O", 0.7924, 0.5261, 0.953], ["O", 0.9941, 0.5905, 0.6253], ["O", 0.027, 0.0443, 0.5142], ["O", 0.8396, 0.8715, 0.6566], ["Hf", 0.801, 0.0059, 0.8896], ["O", 0.6625, 0.1029, 0.8641], ["O", 0.0019, 0.8038, 0.5743], ["Hf", 0.8829, 0.288, 0.8316], ["O", 0.5349, 0.7308, 0.9517], ["Hf", 0.0205, 0.9916, 0.8171], ["O", 0.2208, 0.12, 0.6777], ["O", 0.3761, 0.9522, 0.7942], ["O", 0.1691, 0.0558, 0.8509], ["O", 0.4879, 0.193, 0.9498], ["O", 0.4597, 0.7318, 0.7631], ["Hf", 0.2754, 0.1959, 0.8409], ["Hf", 0.1222, 0.328, 0.7686], ["Hf", 0.3299, 0.7423, 0.7173], ["O", 0.0383, 0.1558, 0.9717], ["O", 0.7855, 0.2287, 0.7797], ["O", 0.5611, 0.9746, 0.5996], ["O", 0.8474, 0.9676, 0.8227], ["O", 0.7603, 0.4238, 0.8399], ["O", 0.9655, 0.4053, 0.8844], ["O", 0.4705, 0.8843, 0.8705], ["Hf", 0.7966, 0.227, 0.639], ["O", 0.9033, 0.6268, 0.7894], ["O", 0.9669, 0.6253, 0.5123], ["Mg", 0.9229, 0.3961, 0.5598], ["Hf", 0.3934, 0.652, 0.6214], ["Hf", 0.799, 0.5206, 0.7534], ["O", 0.4718, 0.6957, 0.6794], ["O", 0.0491, 0.7254, 0.9495], ["O", 0.631, 0.8743, 0.7948]]}, "definitions": "The barrier for holes is the channel's valence edge less the insulator's, and that for electrons is the insulator's conduction edge less the channel's. By our own rule, the glass's valence edge passes over one filled level for every 20 anions, which in oxides usually puts it 0.2 to 0.7 eV under the highest, and with nitrogen can put it further. Its conduction edge passes over up to as many empty levels that are spread over fewer than ten atoms.", "run_times": ["r²SCAN and HSE06 on the channel's crystal in our DFT code (8 atoms): 227 s on 16 vCPUs (AMD EPYC).", "melt, quench and vibrations of the glass with PET-MAD, 6 runs (104 atoms): 1,799 to 2,653 s each on 4 vCPUs (AMD EPYC).", "r²SCAN relaxation of the glass in our DFT code, 6 runs (104 atoms): 200 to 712 s each on 16 vCPUs (AMD EPYC).", "levels of the glass in our DFT code, once with HSE06 and twice with dielectric-dependent PBE0, 6 runs (104 atoms): 451 to 629 s each on 16 vCPUs (AMD EPYC).", "melt and quench of the insulator on the channel with PET-MAD, 10 runs (223 atoms): 911 to 1,420 s each on 16 vCPUs (AMD EPYC, Intel Xeon).", "r²SCAN relaxation of the stack in our DFT code, 10 runs (223 atoms): 281 to 754 s each on 16 vCPUs (Intel Xeon)."]}